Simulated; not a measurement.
{"formula": "MgSeO4", "space_group": "Cmcm", "property": "relaxed structure and formation energy", "method": {"name": "r²SCAN", "program": "dft", "known_error": "On oxides and halides in our tests, it missed measured formation enthalpies by 0.07 eV per atom and volumes by 1% on average. Its competing phases and elements may have used any of our builds. Put on one zero, their energies agreed within 0.13 meV per atom in nine of ten, but about one magnetic run in fifty ended in another state."}, "notes": ["A learned potential took the relaxation's first steps, and DFT finished it. No distortion of lower symmetry was looked for, except any that an order of spins or orbitals brings, so the crystal may be unstable against one.", "The hull is built from a list of measured and predicted phases of these elements, in the same method. Most of those were relaxed by a learned potential and then loosely by DFT, which in a few left the potential's cell as it was.", "A label such as O1 counts that element's sites, in the structure's order.", "The formation energy is relative to hcp Mg, trigonal Se and O₂ molecules.", "The gap in r²SCAN is typically 20 to 30% too narrow, by our tests."], "caution": "Some of these results are doubtful; see the notes after them.", "structure": {"cell": {"a": 5.441, "b": 8.197, "c": 6.504}, "sites": [["Mg", "4a", 0, 0, 0], ["Se", "4c", 0, 0.3517, 0.25], ["O", "8f", 0, 0.2444, 0.0406], ["O", "8g", 0.2472, 0.4717, 0.25]], "relaxed_in": "r²SCAN", "before_relaxation": {"source": "a calculated one from the Materials Project", "space_group": "Cmcm", "cell": {"a": 5.447, "b": 8.189, "c": 6.485}, "sites": [["Mg", "4a", 0, 0, 0], ["Se", "4c", 0, 0.3527, 0.25], ["O", "8f", 0, 0.2453, 0.0387], ["O", "8g", 0.2479, 0.4732, 0.25]]}}, "values": {"formation_energy_eV_per_atom": -1.567, "energy_above_hull_meV_per_atom": 0, "cohesive_energy_eV_per_atom": 4.17, "band_gap_eV": 4.03, "gap_is_direct": false, "least_direct_gap_eV": 4.16, "density_g_per_cm3": 3.83, "volume_Å3_per_atom": 12.09, "magnetic_order": "none", "dimensions_of_bonding": 3, "is_polar": false, "nearest_neighbours_Å": {"Se–O": 1.62, "Mg–O": 2.02}, "neighbours": {"Mg": "6 O (2 at 2.02 and 4 at 2.14 Å) [MgO₆ octahedron, angles 80 to 100°]", "Se": "4 O (2 at 1.62 and 2 at 1.67 Å) [SeO₄ tetrahedron, angles 108 to 114°]", "O1": "1 Se at 1.62 Å and 1 Mg at 2.02 Å", "O2": "1 Se at 1.67 Å and 2 Mg at 2.14 Å"}, "shortest_distances_of_other_pairs_Å": {"Mg–Mg": 3.25}, "lowest_mixture_of_other_formulas": [{"formula": "MgSeO3", "space_group": "C2/c", "share_of_atoms": 0.833, "formation_energy_eV_per_atom": -1.79, "structure_is_by_analogy": true}, {"formula": "O2", "space_group": "C2/m", "share_of_atoms": 0.167, "formation_energy_eV_per_atom": -0.028, "structure_is_from": "the Materials Project"}], "energy_above_that_mixture_meV_per_atom": -70}, "measured": ["Measured on MgSeO4 (phase not stated): formation enthalpy -971.32 kJ/mol (powder, 298.15 K, solution calorimetry).", "Measured on MgSeO4 (phase not stated): formation enthalpy -968.51 kJ/mol (298 K)."], "notes_on_the_results": {"notes": ["Through its 6 O, Mg shares edges with 2 Mg, and corners with 6 Se. Through its 4 O, Se shares corners with 6 Mg.", "Another structure of this formula, one from the Materials Project in space group Pnma, lies 2 meV per atom above the crystal, which counts as a tie, and its volume is about 3% larger.", "The relaxed crystal is itself among the listed phases, one from the Materials Project, and the Materials Project or the COD lists a sample in its space group.", "No moments survive from a start with parallel spins.", "The band gap is indirect, from the zone-boundary point k = (0, 1, 0) to Γ. The least direct gap lies at Γ. Here k is in the reciprocal axes of the conventional cell."]}, "run_times": {"relaxation_and_ground_state": ["r²SCAN single point, 2 runs (12 atoms): 9 s (60 k-points, spin-polarised) and 13 s (320 k-points) on 4 vCPUs (AMD EPYC).", "r²SCAN relaxation (12 atoms, 60 k-points, 5 steps): 7 s on 4 vCPUs (AMD EPYC).", "r²SCAN single point with band energies, 2 runs (12 atoms, 60 k-points): 5 s (bands at 8 k-points) and 13 s (bands at 91 k-points) on 4 vCPUs (AMD EPYC).", "Together these used 3.1 vCPU-minutes."]}}